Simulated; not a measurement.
{"formula": "Hf3Ni7", "space_group": "P-1", "property": "electric field gradients and quadrupole couplings", "method": {"name": "r²SCAN", "program": "our DFT code", "known_error": "In our tests on 74 crystals, 83 quadrupole couplings of various elements lay typically 10% from the measured ones, and within 25% four times in five, though small ones can be far off."}, "notes": ["The gradients are for atoms at rest. Vzz is the tensor's principal value of largest size. A coupling is the size of eQVzz/h, for the isotope's tabulated quadrupole moment Q (Stone, IAEA, INDC(NDS)-0833, 2021). A site's number counts its element's sites in the structure's order.", "Spin–orbit coupling is left out, which can move the gradients at and beside Hf. In our tests it moved some heavy elements' by next to nothing, and Bi's in Bi₂Se₃ by over half."], "caution": "Some of these results are doubtful; see the notes after them.", "values": {"sites": {"Hf1": {"Vzz_1e21_V_per_m2": -12.5, "asymmetry": 0.53, "Vzz_axis": "at 34° to its shortest bond (to Ni)", "isotope": "177Hf", "quadrupole_coupling_size_MHz": 1020, "highest_NQR_line_MHz": 212}, "Hf2": {"Vzz_1e21_V_per_m2": -11.4, "asymmetry": 0.91, "Vzz_axis": "towards a neighbouring Ni", "isotope": "177Hf", "quadrupole_coupling_size_MHz": 929, "highest_NQR_line_MHz": 182}, "Hf3": {"Vzz_1e21_V_per_m2": 10.1, "asymmetry": 0.84, "Vzz_axis": "at 75° to its shortest bond (to Ni)", "isotope": "177Hf", "quadrupole_coupling_size_MHz": 826, "highest_NQR_line_MHz": 164}, "Ni1": {"Vzz_1e21_V_per_m2": 5.0, "asymmetry": 0.12, "isotope": "61Ni", "quadrupole_coupling_size_MHz": 19.6, "highest_NQR_line_MHz": 9.82}, "Ni2": {"Vzz_1e21_V_per_m2": 3.69, "asymmetry": 0.09, "isotope": "61Ni", "quadrupole_coupling_size_MHz": 14.5, "highest_NQR_line_MHz": 7.24}, "Ni3": {"Vzz_1e21_V_per_m2": -2.21, "asymmetry": 0.5, "isotope": "61Ni", "quadrupole_coupling_size_MHz": 8.64, "highest_NQR_line_MHz": 4.5}, "Ni4": {"Vzz_1e21_V_per_m2": 3.39, "asymmetry": 0.25, "isotope": "61Ni", "quadrupole_coupling_size_MHz": 13.3, "highest_NQR_line_MHz": 6.71}, "Ni5": {"Vzz_1e21_V_per_m2": -4.5, "asymmetry": 0.36, "isotope": "61Ni", "quadrupole_coupling_size_MHz": 17.6, "highest_NQR_line_MHz": 9.0}, "Ni6": {"Vzz_1e21_V_per_m2": 4.79, "asymmetry": 0.53, "isotope": "61Ni", "quadrupole_coupling_size_MHz": 18.8, "highest_NQR_line_MHz": 9.81}, "Ni7": {"Vzz_1e21_V_per_m2": 4.15, "asymmetry": 0.16, "isotope": "61Ni", "quadrupole_coupling_size_MHz": 16.3, "highest_NQR_line_MHz": 8.16}, "Ni8": {"Vzz_1e21_V_per_m2": 4.61, "asymmetry": 0.75, "isotope": "61Ni", "quadrupole_coupling_size_MHz": 18.1, "highest_NQR_line_MHz": 9.84}}}, "structure": {"cell": {"a": 6.454, "b": 6.528, "c": 7.551, "alpha": 102.69, "beta": 104.51, "gamma": 112.6}, "sites": [["Hf", "2i", -0.0002, 0.2273, 0.3693], ["Hf", "2i", 0.3405, 0.4727, 0.1232], ["Hf", "2i", 0.4021, 0.0457, 0.2796], ["Ni", "1a", 0, 0, 0], ["Ni", "1h", 0.5, 0.5, 0.5], ["Ni", "2i", 0.0538, 0.1992, 0.7647], ["Ni", "2i", 0.1188, 0.6777, 0.9577], ["Ni", "2i", 0.2209, 0.6718, 0.3911], ["Ni", "2i", 0.2709, 0.5622, 0.7162], ["Ni", "2i", 0.3208, 0.1451, 0.5964], ["Ni", "2i", 0.3922, 0.1146, 0.9404]], "relaxed_in": "r²SCAN", "starting_structure": "a calculated one from the Materials Project"}, "ground_state": {"method": "r²SCAN", "program": "our DFT code", "energy_above_hull_meV_per_atom": 39, "magnetic_order": "none"}, "notes_on_the_results": {"notes": ["The gradient at Ni1, Ni2, Ni3, Ni4, Ni5, Ni6, Ni7 and Ni8 is less sure than the known error says. In our repeats of gradients over 0.3 × 10²¹ V/m² that passed our other checks, our DFT code's and VASP's sizes differed by over a quarter at 17 of 48 sites of Ni and 12 of 44 of Ir, against 4% of all others.", "At Ni1, Ni2, Ni3, Ni4, Ni5, Ni6, Ni7 and Ni8, a coarser mesh of k-points may change the gradient by up to a quarter, or by 0.04 × 10²¹ V/m² where it is small.", "Where the asymmetry is near 1, Vzz's sign and axis say little."]}, "run_times": {"this_property": ["Our DFT code, r²SCAN single point with electric field gradients, 2 runs (20 atoms): 2.1 min (384 k-points) and 3.2 min (792 k-points) on 16 vCPUs (AMD EPYC)."]}}